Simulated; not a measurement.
{"formula": "RbBaHgBr5", "space_group": "C2/c", "property": "orbital make-up of the electronic states", "method": {"name": "r²SCAN+rVV10, with Löwdin's projections of the states", "program": "our DFT code", "known_error": "In our tests on 61 crystals, our DFT code and VASP agreed within 0.05 eV on a centre and 1 point on a share nine times in ten, but another choice of orbitals often changes a share by 10 to 60% of itself, and typically moves a centre by 0.1 eV, or by 0.3 for an early metal's d and 0.7 for a metal's p."}, "notes": ["Our DFT code projects the states on free atoms' orbitals, made orthogonal by Löwdin's method, and our own script averages over energy, so counts and shares are approximate.", "A shell's centre is the mean energy of the middle 80% of its filled states, over all its element's atoms, and its marks are the means around their 10% and 90% points. Its count includes its share of the bonds, so a formally empty shell has one too.", "Energies are from the valence-band top, and states are counted down to −17 eV. A shell may have gaps between its marks, so its centre is a mean and needn't be a level. Weight in a distant band can pull a mark far out, and the centre too.", "The shares of the highest filled and the lowest empty state are means over any states that are degenerate with them. Those within 0.3 eV can differ, since a flatter band nearby can outweigh that state.", "The empty d shell of Ba is projected on for the shares, and not for the counts.", "The d shell of Ba is wide enough to take in part of the neighbours' states, so its weight in the filled states can be too high.", "These states are calculated without spin–orbit coupling, which would split Ba 5p, Br 4p, Hg 5d and Rb 4p.", "The remaining notes are on the crystal's structure and ground state.", "The gap of a halide in r²SCAN+rVV10 is typically 25 to 35% too narrow, by our tests.", "With spin–orbit coupling a gap in r²SCAN+rVV10 is usually too narrow, so it needn't be nearer the real one than the gap without."], "caution": "Some of these results are doubtful; see the notes after them.", "structure": {"cell": {"a": 9.81, "b": 13.352, "c": 10.676, "beta": 111.91}, "sites": [["Rb", "4e", 0, 0.3614, 0.25], ["Ba", "4a", 0, 0, 0], ["Hg", "4e", 0, 0.6808, 0.25], ["Br", "4e", 0, 0.1139, 0.25], ["Br", "8f", 0.1392, 0.214, 0.6271], ["Br", "8f", 0.1649, 0.4344, 0.9551]], "relaxed_in": "r²SCAN+rVV10", "starting_structure": "a calculated one from the Alexandria database"}, "values": {"filled_shells": {"Rb 4p": {"electrons_per_atom": 6.0, "centre_eV": -9.06, "lower_mark_eV": -9.1, "upper_mark_eV": -9.0}, "Ba 5p": {"electrons_per_atom": 6.0, "centre_eV": -11.02, "lower_mark_eV": -11.6, "upper_mark_eV": -10.7}, "Hg 5d": {"electrons_per_atom": 10.0, "centre_eV": -5.3, "lower_mark_eV": -5.4, "upper_mark_eV": -3.9}, "Br 4p": {"electrons_per_atom": 5.7, "centre_eV": -0.91, "lower_mark_eV": -2.4, "upper_mark_eV": -0.2}}, "shares_within_0.3_eV_of_the_valence_band_top_percent": {"Br 4p": 95, "Hg 5d": 2, "Ba 5d": 1, "the rest": 2}, "shares_within_0.3_eV_of_the_conduction_band_bottom_percent": {"Br 4p": 29, "Ba 5d": 5, "the rest": 66}, "shares_of_the_highest_filled_state_percent": {"Br 4p": 97, "Hg 5d": 2, "the rest": 1}, "shares_of_the_lowest_empty_state_percent": {"Br 4p": 24, "Ba 5d": 6, "the rest": 70}}, "ground_state": {"method": "r²SCAN+rVV10", "program": "our DFT code", "energy_above_hull_meV_per_atom": 108, "magnetic_order": "none"}, "notes_on_the_results": {"notes": ["The highest energy at which Rb 4p holds most of the states is −9.00 eV, and the next band begins 3.50 eV above that. The highest energy at which Ba 5p holds most of the states is −10.50 eV, and the next band begins 1.40 eV above that.", "The rest of the states lies in shells that aren't named, such as most elements' outer s, or in no orbital, as between the atoms. At the conduction-band bottom it is so large that the named shells are a poor description. Most metals' empty p shells aren't projected on, so their neighbours' counts and shares take in part of that weight."]}, "run_times": {"this_property": ["Our DFT code, r²SCAN+rVV10 single point with density of states, 2 runs (16 atoms, 48 k-points, 384-point k-mesh for the density of states): 92 to 99 s each on 16 vCPUs (Intel Xeon).", "Of these, the runs added for the analysis of the shells (methods run: r²SCAN+rVV10) used 25 vCPU-minutes.", "Of these, the runs added for the analysis of the band edges (methods run: r²SCAN+rVV10) used 26 vCPU-minutes.", "A calculation may also rest on runs that weren't added for it."]}}